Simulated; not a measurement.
{"formula": "SnSbO4", "space_group": "I4_1md", "property": "band gap", "method": {"name": "HSE06, without phonons or spin–orbit coupling, but for the values that name the coupling", "program": "dft", "known_error": "In our tests HSE06 closed several narrow gaps, of up to 0.3 eV, and an optical one of 0.75 eV. A zero can also be false where the real crystal has a lower symmetry."}, "notes": ["The calculation keeps the crystal's symmetry, so it could miss a gap that needs orbitals or charges to order, or atoms to pair."], "caution": "The crystal's structure or ground state is in some doubt; see the notes after the results.", "structure": {"cell": {"a": 6.863, "c": 6.545}, "sites": [["Sn", "4a", 0, 0, 0], ["Sb", "4a", 0, 0, 0.4996], ["O", "8b", 0, 0.1925, 0.2472], ["O", "8b", 0, 0.1949, 0.753]], "relaxed_in": "r²SCAN", "starting_structure": "a calculated one from the Alexandria database"}, "values": {"band_gap_eV": 0.0, "band_gap_with_spin_orbit_eV": 0.0}, "ground_state": {"method": "r²SCAN", "program": "dft", "energy_above_hull_meV_per_atom": 154, "band_gap_eV": 0.0, "band_gap_with_spin_orbit_eV": 0.0, "magnetic_order": "none"}, "notes_on_the_results": {"notes": ["The valence and conduction bands overlap, by at least 0.61 eV.", "When HSE06 is made self-consistent with spin–orbit coupling, any gap is still under 0.05 eV.", "The remaining notes are on the crystal's structure and ground state.", "By the formula's charges, its Sb has a partly filled s shell, so in the real crystal those ions may split into two valences and open a gap. In our tests BaBiO₃, SrBiO₃ and BiO₂ were metals with one Bi site, but had gaps in lower forms with two."]}, "run_times": {"this_property": ["HSE06 single point with band energies (12 atoms, 5×5×5 k-mesh, bands at 8 k-points): 29 s on 16 vCPUs (AMD EPYC).", "HSE06+SOC single point with band energies (12 atoms, 5×5×5 k-mesh, bands at 2 k-points): 1.8 min on 32 vCPUs (AMD EPYC).", "Together these used 65 vCPU-minutes."]}}